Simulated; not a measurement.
{"formula": "GdY2Rh2PdTl3", "space_group": "Amm2", "property": "magnetic ground state among collinear orders", "method": {"name": "r²SCAN", "program": "dft", "known_error": "On compounds whose moments are Gd's in our tests, it told rightly whether a magnet has a net moment or is an antiferromagnet in 74 of 88, and gave a net moment to 14 of the 68 antiferromagnets. Its competing phases and elements may have used any of our builds. Put on one zero, their energies agreed within 0.13 meV per atom in nine of ten, but about one magnetic run in fifty ended in another state."}, "notes": ["The moments are spins alone, and a site's is that within a sphere whose radius is about 0.4 of its atom's shortest bond.", "The values with spin–orbit coupling rest on a further run, with no atom moved and the spins started along c. All the others leave it out.", "The polarisation is averaged over about 0.1 eV.", "r²SCAN can choose the wrong magnetic order in a metal."], "caution": "Some of these results are doubtful; see the notes after them.", "structure": {"cell": {"a": 3.827, "b": 13.279, "c": 7.736}, "sites": [["Gd", "2a", 0, 0, 0], ["Y", "4d", 0, 0.203, 0.3878], ["Rh", "4e", 0.5, 0.1637, 0.0899], ["Pd", "2a", 0, 0, 0.5949], ["Tl", "2b", 0.5, 0, 0.3299], ["Tl", "4e", 0.5, 0.1352, 0.7222]], "relaxed_in": "r²SCAN", "starting_structure": "a calculated one from the Open Quantum Materials Database"}, "values": {"magnetic_order": "ferromagnetic", "kind_of_order_is_decided_in_this_method": false, "net_moment_μB_per_formula_unit": 7.23, "magnetisation_T": 0.43, "site_moments_μB": {"Gd": 7.09, "Rh": -0.05}, "spin_polarisation_at_fermi_level_percent": 6, "with_spin_orbit": {"sizes_of_spin_moments_μB": {"Gd": 7.06}, "net_spin_moment_μB_per_formula_unit": 7.24}, "without_it_on_the_same_k_points": {"sizes_of_spin_moments_μB": {"Gd": 7.09}, "net_spin_moment_μB_per_formula_unit": 7.26}, "list_of_orders": [{"order": "spins opposed in all of the Gd–Gd pairs at 3.83 Å and half at 7.68 Å", "energy_meV_per_magnetic_atom": -0.6}, {"order": "parallel spins", "energy_meV_per_magnetic_atom": 0}, {"order": "spins opposed in none of the Gd–Gd pairs at 3.83 Å and half at 7.68 Å", "energy_meV_per_magnetic_atom": 2.0}, {"order": "spins opposed in all of the Gd–Gd pairs at 3.83 Å and none at 7.68 Å", "energy_meV_per_magnetic_atom": 4.2}]}, "ground_state": {"method": "r²SCAN", "program": "dft", "energy_above_hull_meV_per_atom": 0}, "notes_on_the_results": {"notes": ["By their coarse meshes of k-points, the list's energies can be several meV off.", "The magnetic order is undecided, since the lowest states are too close to rank with confidence. One of them has opposed spins and no net moment, and the values are for another.", "No state is clearly lower than this one, of those found from six collinear starts. The list's distances and energies, per Gd, are from rougher runs with fewer k-points, on the structure relaxed from parallel spins. With the full k-points, and relaxed only where that promised a gain, the best other state lies 0.3 meV per Gd lower. That is so slight that parallel spins are shown by convention. The list leaves out further states, from +4.2 up."]}}